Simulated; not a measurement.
{"formula": "Zr2Be17", "space_group": "R-3m", "property": "optical response and colour of a metal", "method": {"name": "r²SCAN", "program": "dft", "known_error": "In our tests on 21 metals, its reflectance near 633 nm missed the measured one by 4 percentage points in the median, but by 19 to 28 in copper, TiN and AuAl₂, and in an earlier test by 38 in VN."}, "notes": ["The spectrum is that of independent particles, without local fields or spin–orbit coupling. The free electrons' damping isn't calculated, but taken as 0.1 eV. The transitions between bands are smeared by 0.1 eV, and their lifetimes, which would smooth peaks and dips, are left out.", "A reflectance is a flat surface's at normal incidence, and the colour is that of its mirror reflection in daylight. They and ε are means over polarisations. The film is free-standing and has that mean ε, and the sunlight is AM1.5G. The sphere is far smaller than the wavelength, and a value for a range is a mean over photon energy.", "The lowest plasmon is taken as the first energy at which ε₁ rises through zero with an ε₂ under 2, or under 5 if that zero is sharp. The strongest peak of energy loss can lie far higher. Over 8 eV ε₁ often grazes zero, so the plasmon can be many eV wide, and another zero could have counted. Its energy hasn't been tested against measurement."], "values": {"unscreened_plasma_energy_of_free_electrons_eV": 4.21, "polarisation_of_plasmon_and_onset": "none, as they are those of the mean ε", "lowest_plasmon_eV": 18.85, "interband_onset_eV": null, "reflectance_percent": {"450 nm": 48, "550 nm": 52, "633 nm": 53, "650 nm": 53}, "permittivity_at_633_nm": {"ε1": 0.66, "ε2": 19}, "interband_ε2": {"0.5 eV": 51, "0.75 eV": 33, "1 eV": 27, "1.25 eV": 26, "1.5 eV": 23, "2 eV": 19, "3 eV": 16, "5 eV": 11}, "colour_CIELAB": {"L*": 77, "a*": 0, "b*": 3, "C*": 3}, "sunlight_absorbed_by_an_opaque_piece_percent": 44, "daylight_through_a_10_nm_film_percent": 25, "width_of_hyperbolic_range_eV": 0.0, "absorption_of_a_small_sphere_in_water_um2_per_um3": {"400 to 700 nm": 14, "700 to 1350 nm": 5.7}, "mean_interband_ε2_from_800_to_2500_nm": 30}, "structure": {"cell": {"a": 7.51, "c": 10.975}, "sites": [["Zr", "6c", 0, 0, 0.3374], ["Be", "6c", 0, 0, 0.0963], ["Be", "9d", 0.5, 0, 0.5], ["Be", "18f", 0.2867, 0, 0], ["Be", "18h", 0.166, 0.834, 0.4911]], "relaxed_in": "r²SCAN", "starting_structure": "a calculated one from the Materials Project"}, "ground_state": {"method": "r²SCAN", "program": "dft", "energy_above_hull_meV_per_atom": 0, "magnetic_order": "none"}, "notes_on_the_results": {"notes": ["The free electrons' plasma energy is 4.21 eV (4.2 across c and 4.3 along c). The mean ε₁ first rises through zero at 1.17 eV, but with an ε₂ of 28 that is too damped to count as a plasmon. The lowest zero that is sharp, or has little loss, is the plasmon at 18.85 eV.", "The mean ε₂ of the transitions between bands is already over 1 at 0.3 eV, the lowest energy that is looked at, so no onset is given. A clear window, in which it stays under 1 just above the plasmon, is looked for only where the plasmon lies under 5 eV.", "At 633 nm, by axis, ε is 1.9 + 18i across c and −1.8 + 22i along c. Depending on the polarisation, it reflects 50% across c and 57% along c, a contrast of 6 points by the unrounded values.", "The absorption of a small sphere of it in water has no strong, clear peak between 0.5 and 5 eV, but rises to 44 μm² per μm³ by 5 eV. The sphere's plasmon needs ε₁ near −3.5 and a small ε₂.", "From 1.87 eV to 2.57 eV, ε₁ is negative for one polarisation and positive for another, and that is the widest of several such stretches. But to count as hyperbolic it has to be larger in size than ε₂ in both, and no such range is 0.05 eV wide. Within that stretch it comes nearest at 2.26 eV, where ε is 3.1 + 18i across c and −3.0 + 18i along c."]}, "run_times": {"this_property": ["r²SCAN single point with independent-particle optics (19 atoms, 400 k-points, 72 empty bands): 16 min on 4 vCPUs (AMD EPYC)."]}}